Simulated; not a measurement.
{"formula": "Ni", "space_group": "Fm-3m", "property": "relaxed structure and ground state", "method": {"name": "PBEsol", "program": "dft", "in_general": "The crystal is relaxed with density functional theory in a plane-wave PAW code, using PBEsol, a GGA functional, with spin. DFT starts from a learned potential's guess (PET-MAD or PET-OMat) where that lies near the starting structure, and from the starting structure too where the guess goes far. A few collinear magnetic orders are tried wherever a moment survives, and the relaxation keeps the starting symmetry unless such an order lowers it. All this is at 0 K, for perfectly ordered crystals, without zero-point energy, spin–orbit coupling, a Hubbard U or long-range dispersion forces."}, "values": {"volume_Å3_per_atom": 10.38, "density_g_per_cm3": 9.39, "formation_energy_eV_per_atom": 0.0, "band_gap_eV": 0.0, "magnetic_order": "ferromagnetic", "net_spin_moment_μB_per_formula_unit": 0.63, "largest_atomic_spin_moment_μB": 0.67}, "structure": {"cell": {"a": 3.463}, "sites": [["Ni", "4a", 0, 0, 0]], "relaxed_in": "PBEsol", "starting_structure": "a measured one from the Crystallography Open Database", "before_relaxation": {"space_group": "Fm-3m", "cell": {"a": 3.524}, "sites": [["Ni", "4a", 0, 0, 0]]}}, "measured": ["Measured at 293 K: a = 3.524 Å (Suh et al., Journal of Materials Science, 1988; COD 9013024). The relaxed volume is 5.1% smaller."], "notes_on_the_results": {"notes": ["Relaxed Ni: space group Fm-3m, 1 atom in the primitive cell, 10.38 Å³ per atom, 9.39 g/cm³", "Neighbours: Ni has 12 Ni at 2.45 Å [cuboctahedron].", "Formation energy: 0.000 eV per atom, from ferromagnetic fcc Ni (space group Fm-3m).", "Magnetism: ferromagnetic, with a net moment of 0.63 μB per formula unit (μ₀M = 0.712 T). The moments within atomic spheres, whose radii are about 0.4 of each atom's shortest bond and so grow with it, are Ni 0.67 μB.", "This is the lowest state found from eight collinear starts. On the structure relaxed from parallel spins, rougher runs with fewer k-points give the states these energies in meV per Ni, by the share of Ni–Ni pairs that are opposed: parallel, 0; 1/4 at 2.45 Å (0.4 μB on Ni), +43; no moments, +52; half at 2.45 Å (0.2 μB on Ni), +53. With each relaxed and with the full k-points, the best other state lies 55 meV per Ni higher. An order that turns over less often, as with two layers up and two down, or unevenly, as with one spin in four, lies closer to parallel spins, at +43 meV per Ni in the rougher runs, but isn't counted as the best other state. The list leaves out further states, from +53 up.", "Band gap (PBEsol): none, so it is a metal. The density of states at the Fermi level, averaged over about 0.1 eV, is 1.67 per eV per atom. Its spin polarisation is 80%, in favour of the minority spin."]}, "run_times": {"this_calculation": ["PBEsol single point, 12 runs: from 1 s (1 atom, 9×9×9 k-mesh, spin-polarised) to 10 s (4 atoms, 1,728 k-points, spin-polarised, light settings) on 4 vCPUs (AMD EPYC), summing to 39 s.", "PBEsol single point (4 atoms, 1,728 k-points, spin-polarised, light settings): 13 s on 16 vCPUs (AMD EPYC).", "PBEsol relaxation, 4 runs (1 atom): from 2 s (20×20×20 k-mesh, 4 steps) to 9 s (27×27×27 k-mesh, 4 steps) on 4 vCPUs, summing to 25 s.", "PBEsol single point with band energies (1 atom, 27×27×27 k-mesh, bands at 572 k-points, spin-polarised): 4 s on 4 vCPUs (AMD EPYC).", "Together these used 8.0 vCPU-minutes."]}}